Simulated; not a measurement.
{"formula": "TiAuZn6", "space_group": "P4/mmm", "property": "optical response and colour of a metal", "method": {"name": "r²SCAN", "program": "dft", "known_error": "In our tests on 21 metals, its reflectance near 633 nm missed the measured one by 4 percentage points in the median, but by 19 to 28 in copper, TiN and AuAl₂, and in an earlier test by 38 in VN."}, "notes": ["The spectrum is that of independent particles, without local fields or spin–orbit coupling. The free electrons' damping isn't calculated, but taken as 0.1 eV. The transitions between bands are smeared by 0.1 eV, and their lifetimes, which would smooth peaks and dips, are left out.", "A reflectance is a flat surface's at normal incidence, and the colour is that of its mirror reflection in daylight. They and ε are means over polarisations. The film is free-standing and has that mean ε, and the sunlight is AM1.5G. The sphere is far smaller than the wavelength, and a value for a range is a mean over photon energy.", "The lowest plasmon is taken as the first energy at which ε₁ rises through zero with an ε₂ under 2, or under 5 if that zero is sharp. The strongest peak of energy loss can lie far higher. Over 8 eV ε₁ often grazes zero, so the plasmon can be many eV wide, and another zero could have counted. Its energy hasn't been tested against measurement."], "structure": {"cell": {"a": 4.077, "c": 7.065}, "sites": [["Ti", "1a", 0, 0, 0], ["Au", "1b", 0, 0, 0.5], ["Zn", "1c", 0.5, 0.5, 0], ["Zn", "1d", 0.5, 0.5, 0.5], ["Zn", "4i", 0, 0.5, 0.2497]], "relaxed_in": "r²SCAN", "starting_structure": "a calculated one from the Alexandria database"}, "values": {"unscreened_plasma_energy_of_free_electrons_eV": 4.93, "least_unscreened_plasma_energy_over_polarisations_eV": 3.6, "polarisation_of_plasmon_and_onset": "across c", "lowest_plasmon_eV": 13.61, "interband_onset_eV": null, "reflectance_percent": {"450 nm": 58, "550 nm": 58, "633 nm": 59, "650 nm": 59}, "permittivity_at_633_nm": {"ε1": 1.4, "ε2": 29}, "interband_ε2": {"0.5 eV": 30, "0.75 eV": 31, "1 eV": 34, "1.25 eV": 31, "1.5 eV": 28, "2 eV": 29, "3 eV": 18, "5 eV": 6.4}, "colour_CIELAB": {"L*": 81, "a*": 0, "b*": 0, "C*": 0}, "sunlight_absorbed_by_an_opaque_piece_percent": 39, "daylight_through_a_10_nm_film_percent": 15, "width_of_hyperbolic_range_eV": 0.0, "absorption_of_a_small_sphere_in_water_um2_per_um3": {"400 to 700 nm": 11, "700 to 1350 nm": 4.6}, "mean_interband_ε2_from_800_to_2500_nm": 31}, "ground_state": {"method": "r²SCAN", "program": "dft", "energy_above_hull_meV_per_atom": 27, "magnetic_order": "none"}, "notes_on_the_results": {"notes": ["The free electrons' plasma energy is 4.93 eV (5.5 across c and 3.6 along c). The plasmon is given for light polarised across c, where the crystal conducts best. That polarisation's ε₁ first rises through zero at 1.48 eV, but with an ε₂ of 21 that is too damped to count as a plasmon. The lowest zero that is sharp, or has little loss, is the plasmon at 13.61 eV.", "For light polarised across c, the ε₂ of the transitions between bands is already over 1 at 0.3 eV, the lowest energy that is looked at, so no onset is given. A clear window, in which it stays under 1 just above the plasmon, is looked for only where the plasmon lies under 5 eV.", "At 633 nm, depending on the polarisation, it reflects 57% across c and 62% along c, a contrast of 6 points by the unrounded values.", "The absorption of a small sphere of it in water has no strong, clear peak between 0.5 and 5 eV, but rises to 62 μm² per μm³ by 5 eV. The sphere's plasmon needs ε₁ near −3.5 and a small ε₂.", "From 0.48 eV to 1.48 eV, ε₁ is negative for one polarisation and positive for another, and that is the widest of several such stretches. But to count as hyperbolic it has to be larger in size than ε₂ in both, and no such range is 0.05 eV wide. Within that stretch it comes nearest at 0.84 eV, where ε is −11 + 32i across c and 14 + 45i along c."]}, "run_times": {"this_property": ["r²SCAN single point with independent-particle optics (8 atoms, 486 k-points, 96 bands, k·p interpolation between the k-points): 34 s on 4 vCPUs (AMD EPYC)."]}}